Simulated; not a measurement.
{"formula": "Fe3Rh2Ir4", "space_group": "C2/m", "property": "relaxed structure and formation energy", "method": {"name": "r²SCAN", "program": "dft", "known_error": "On magnetic metals in our tests, it missed measured formation enthalpies by 0.08 eV per atom and volumes by 2% on average. Its competing phases and elements may have used any of our builds. Put on one zero, their energies agreed within 0.13 meV per atom in nine of ten, but about one magnetic run in fifty ended in another state."}, "notes": ["A learned potential took the relaxation's first steps, and DFT finished it. No distortion of lower symmetry was looked for, except any that an order of spins or orbitals brings, so the crystal may be unstable against one.", "The values with spin–orbit coupling rest on a further run, with no atom moved and the spins started along c. All the others leave it out.", "The hull is built from a list of measured and predicted phases of these elements, in the same method. Most of those were relaxed by a learned potential and then loosely by DFT, which in a few left the potential's cell as it was.", "In our tests the cohesive energies of 22 transition metals missed by 0.4 eV per atom on average, and a compound carries its elements' errors in proportion.", "The states at the Fermi level are averaged over about 0.1 eV.", "A label such as Fe1 counts that element's sites, in the structure's order.", "The formation energy is relative to ferromagnetic bcc Fe, fcc Rh and fcc Ir.", "Our list of phases has no other structure of this formula, so none was compared.", "r²SCAN puts the magnetic metals Cr, Fe and Co too low in energy beside many of their compounds, so one that has been made can seem unstable, most of all where that element is among its competing phases. In our tests, the formation energies of CoSb, Co₂P, Zr₂Co, HfCo₂, FeGe, FeSi and Cr₃Si lay about 0.1 to 0.2 eV per atom above measured ones, but those of Pt's alloys with Cr or Fe (CrPt₃, FePt, FePt₃ and Fe₃Pt) lay about as far below.", "r²SCAN can give a metal moments that are too large, or that the real one lacks, and can choose the wrong order."], "values": {"formation_energy_eV_per_atom": -0.088, "energy_above_hull_meV_per_atom": 70, "cohesive_energy_eV_per_atom": 6.02, "band_gap_eV": 0.0, "states_at_fermi_level_per_eV_per_atom": 0.69, "unenhanced_sommerfeld_coefficient_mJ_per_K2_per_mol_of_atoms": 1.64, "density_g_per_cm3": 15.61, "volume_Å3_per_atom": 13.5, "magnetic_order": "antiferromagnetic", "kind_of_order_is_decided_in_this_method": true, "net_moment_μB_per_formula_unit": 0.0, "formation_energy_with_spin_orbit_eV_per_atom": -0.093, "band_gap_with_spin_orbit_eV": 0.0, "states_at_fermi_level_with_spin_orbit_per_eV_per_atom": 0.73, "dimensions_of_bonding": 3, "is_polar": false, "nearest_neighbours_Å": {"Fe–Fe": 2.61, "Fe–Ir": 2.62, "Ir–Ir": 2.63, "Fe–Rh": 2.64}, "neighbours": {"Fe1": "8 Ir (6 at 2.68 and 2 at 2.69 Å) and 4 Rh at 2.68 Å [cuboctahedron]", "Fe2": "3 Fe (1 at 2.61 and 2 at 2.76 Å), 6 Ir at 2.62 to 2.66 Å and 3 Rh (2 at 2.64 and 1 at 2.69 Å) [cuboctahedron]", "Rh": "5 Fe (2 at 2.64, 2 at 2.68 and 1 at 2.69 Å) and 7 Ir (3 at 2.67, 3 at 2.69 and 1 at 2.70 Å) [cuboctahedron]", "Ir1": "3 Ir (1 at 2.63 and 2 at 2.69 Å), 6 Fe at 2.64 to 2.69 Å and 3 Rh (2 at 2.67 and 1 at 2.70 Å) [cuboctahedron]", "Ir2": "4 Fe (1 at 2.62 and 3 at 2.68 Å), 4 Rh (1 at 2.67 and 3 at 2.69 Å) and 4 Ir (2 at 2.68 and 2 at 2.69 Å) [cuboctahedron]"}, "shortest_distances_of_other_pairs_Å": {"Rh–Rh": 3.79}, "lowest_mixture_of_other_formulas": [{"formula": "FeIr7", "space_group": "Fm-3m", "share_of_atoms": 0.444, "formation_energy_eV_per_atom": -0.071, "structure_is_from": "Alexandria"}, {"formula": "FeRh", "space_group": "Pm-3m", "share_of_atoms": 0.444, "formation_energy_eV_per_atom": -0.235, "structure_is_from": "the Materials Project"}, {"formula": "FeIr", "space_group": "Pm-3m", "share_of_atoms": 0.111, "formation_energy_eV_per_atom": -0.2, "structure_is_by_analogy": true}], "energy_above_that_mixture_meV_per_atom": 70}, "structure": {"cell": {"a": 8.472, "b": 3.795, "c": 8.002, "beta": 109.17}, "sites": [["Fe", "2a", 0, 0, 0], ["Fe", "4i", 0.3368, 0, 0.4404], ["Rh", "4i", 0.3314, 0, 0.7749], ["Ir", "4i", 0.0055, 0, 0.3378], ["Ir", "4i", 0.3353, 0, 0.112]], "relaxed_in": "r²SCAN", "before_relaxation": {"source": "a calculated one from the Alexandria database", "space_group": "C2/m", "cell": {"a": 8.493, "b": 3.803, "c": 8.042, "beta": 108.85}, "sites": [["Fe", "2a", 0, 0, 0], ["Fe", "4i", 0.3366, 0, 0.4432], ["Rh", "4i", 0.3315, 0, 0.7738], ["Ir", "4i", 0.0054, 0, 0.3394], ["Ir", "4i", 0.3344, 0, 0.1114]]}}, "run_times": {"relaxation_and_ground_state": ["The learned potential PET-OMat, first guess at the structure, which DFT may not use (9 atoms): 8 s on 4 vCPUs (AMD EPYC).", "r²SCAN single point, 2 runs (9 atoms): 12 s (72 k-points, spin-polarised) and 15 s (384 k-points, light settings) on 4 vCPUs (AMD EPYC).", "r²SCAN single point, 17 runs (spin-polarised): from 9 s (9 atoms, 384 k-points, light settings) to 38 s (18 atoms, 192 k-points, light settings) on 16 vCPUs (AMD EPYC), summing to 6.4 min.", "r²SCAN relaxation, 7 runs (spin-polarised): from 20 s (9 atoms, 320 k-points, 5 steps) to 56 s (18 atoms, 192 k-points, 6 steps) on 16 vCPUs (AMD EPYC), summing to 4.1 min.", "r²SCAN single point with band energies (18 atoms, 378 k-points, bands at 286 k-points, spin-polarised): 83 s on 16 vCPUs (AMD EPYC).", "r²SCAN single point with density of states (18 atoms, 80 k-points, 640-point k-mesh for the density of states, spin-polarised): 33 s on 16 vCPUs (AMD EPYC).", "r²SCAN+SOC single point with density of states (18 atoms, 80 k-points, 640-point k-mesh for the density of states): 2.1 min on 16 vCPUs (AMD EPYC).", "Together these used 3.9 vCPU-hours."]}}